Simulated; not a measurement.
{"material": "amorphous Ti₇₄Nb₂₀Pb₆ oxide", "nominal_atomic_percent": {"Nb": 6.58, "O": 67.11, "Pb": 1.97, "Ti": 24.34}, "how_its_cells_were_made": "The learned potential PET-MAD-S 1.6 cooled 6 melts of about 99 atoms (starting temperature 2900 to 3200 K) at 65 to 70 K/ps, with its pressure corrected to DFT's, to 45% of their starting temperature, and then to 300 K in a few ps. VASP, in r²SCAN+rVV10 without spin, then relaxed each glass's atoms and volume at 0 K. Springs kept the hot anions from pairing. So fast a quench leaves more disorder than a real glass has, and the composition may really crystallise or unmix.", "cell": "Number 4 of 6. One cell's values scatter about the glass's.", "atoms_in_the_cell": {"Nb": 6, "O": 67, "Pb": 2, "Ti": 25}, "structure": {"method": "A learned potential's quench, last relaxed in r²SCAN+rVV10 by our DFT code.", "cubic_cell_side_angstrom": 10.661, "positions_angstrom": {"Nb": [[6.25, 7.66, 9.58], [7.25, 9.93, 3.99], [8.9, 8.2, 6.98], [0.01, 3.22, 9.44], [6.3, 1.93, 2.43], [0.07, 10.06, 3.45]], "O": [[9.52, 5.74, 3.74], [1.79, 9.53, 10.15], [8.62, 1.65, 6.37], [2.04, 3.55, 3.71], [4.57, 6.98, 9.25], [6.96, 3.39, 7.8], [1.1, 1.03, 3.02], [3.1, 4.51, 0.77], [7.44, 7.29, 8.1], [3.96, 0.39, 9.27], [10.09, 3.01, 3.28], [4.48, 3.14, 9.13], [10.62, 8.46, 6.41], [2.73, 8.47, 7.79], [7.02, 5.26, 9.47], [4.54, 7.03, 6.58], [7.7, 3.21, 2.28], [3.62, 4.92, 7.51], [2.49, 7.14, 1.33], [1.1, 4.05, 7.97], [0.64, 4.7, 1.95], [5.92, 6.98, 0.85], [2.44, 9.53, 2.35], [9.95, 6.83, 8.51], [2.76, 2.52, 6.42], [3.15, 8.31, 4.98], [7.45, 0.42, 2.17], [2.75, 1.89, 1.4], [1.7, 6.35, 4.08], [2.0, 2.66, 9.63], [7.48, 8.59, 2.72], [9.4, 4.25, 8.1], [1.2, 0.29, 7.67], [6.29, 9.48, 10.13], [9.13, 10.63, 4.17], [9.88, 1.61, 8.83], [6.7, 5.54, 6.23], [0.0, 2.57, 0.72], [8.44, 3.23, 10.47], [5.55, 9.06, 7.83], [8.18, 7.81, 0.04], [10.56, 4.91, 10.34], [4.87, 2.95, 3.22], [10.52, 9.73, 1.58], [5.18, 3.29, 5.86], [7.98, 8.74, 5.48], [4.89, 0.47, 2.13], [6.64, 1.25, 4.36], [4.0, 5.1, 4.6], [0.28, 1.52, 5.79], [9.04, 6.16, 6.32], [3.32, 1.18, 4.38], [3.51, 10.49, 6.69], [6.05, 0.89, 7.07], [1.37, 9.99, 4.97], [8.02, 3.65, 5.03], [8.61, 5.6, 1.17], [5.59, 2.81, 0.69], [8.94, 9.88, 7.93], [6.85, 1.3, 9.54], [0.21, 7.28, 0.55], [5.6, 9.38, 4.81], [6.84, 6.05, 3.41], [0.18, 8.24, 3.76], [1.51, 6.45, 6.68], [2.04, 6.12, 9.44], [0.06, 4.26, 5.57]], "Pb": [[3.98, 7.03, 3.16], [8.44, 10.39, 0.14]], "Ti": [[1.67, 5.74, 0.54], [6.73, 2.2, 6.14], [1.38, 7.91, 5.22], [5.65, 0.05, 8.72], [2.53, 10.09, 8.57], [9.5, 6.59, 10.31], [3.74, 2.97, 0.17], [9.19, 3.83, 1.42], [3.21, 0.5, 2.64], [1.4, 8.73, 1.02], [7.36, 6.92, 1.84], [0.05, 5.49, 7.2], [4.5, 8.91, 6.23], [2.14, 0.75, 5.87], [3.73, 3.15, 4.57], [3.09, 6.7, 8.11], [9.74, 2.77, 5.09], [1.18, 2.67, 2.24], [0.58, 5.02, 3.81], [7.74, 5.15, 7.83], [4.89, 5.27, 6.14], [9.92, 0.68, 7.31], [6.71, 3.11, 9.68], [8.01, 5.46, 4.7], [2.9, 3.3, 8.04]]}}, "density": {"method": "The volume that VASP's r²SCAN+rVV10 gave after the learned potential's quench.", "known_error": "It was 4% from the measured density (root mean square) in 45 oxide glasses and dense films.", "g_per_cm3": 4.44}, "thermal_conductivity": {"method": "Calculated by the harmonic theory of Allen and Feldman, in r²SCAN+rVV10 without spin, by our plane-wave PAW DFT code. That relaxed the cell's atoms again at its volume, to 0.003 eV/Å, and found its force constants by perturbation theory, at 500 eV and Γ. They were interpolated to 4×4×4 wavevectors, with the long-ranged forces of the Born charges. A mode's diffusivity sums its couplings to the others by the heat flux, and we gave that sum's delta function a Gaussian's standard deviation of 1.2 meV, which is four spacings of the lower half of the modes. The modes have Bose–Einstein statistics, and the structure is frozen at every temperature. Anharmonicity, the long free paths of sound waves, any electrons' heat and a film's interfaces are left out.", "known_error": "It usually reads low, and it failed its check on films. For about 55 bulk oxide glasses at room temperature, it gave a median 0.8 of the measured value, and 0.65 to 1.1 for eight in ten. About a quarter of those were measured as diffusivities, which we multiplied by our own heat capacities. For 19 oxide and nitride films the median was 0.8 too, but that range was 0.5 to 1.6, and it predicted the changes between one laboratory's films no better than assuming none. In–Zn and In–Ga–Zn oxides read 0.45 to 0.75, and no oxide of Hf or Zr could be checked. Other temperatures are nearly unchecked, and the cold values can be much lower still, as Si₃N₄'s was at 100 K.", "at_300_k_w_per_m_k": 1.08, "along_x_y_and_z_at_300_k_w_per_m_k": [1.08, 1.11, 1.04], "by_temperature_w_per_m_k": {"100 K": 0.494, "150 K": 0.719, "200 K": 0.882, "250 K": 0.997, "300 K": 1.08, "400 K": 1.18, "500 K": 1.24, "600 K": 1.28}}, "dielectric_response": {"method": "Perturbation theory in r²SCAN+rVV10 by our DFT code, on a shifted 2×2×2 mesh, with the ions' part from the harmonic modes at Γ. One soft mode can dominate that part in a cell.", "known_error": "These weren't themselves checked against measurements. In 356 oxide cells both constants were a median 2% above those of a method in VASP, whose static constant erred by about 25% against measured oxides. That one was 1.6 to 1.8 times too high for five of nine films with much La or Zr, and only 0.4 to 0.6 of the four highest measured constants, those of Nb₂O₅, SrTa₂O₆, LaLuO₃ and a bismuth borate.", "electronic_dielectric_constant": 5.51, "static_dielectric_constant": 54.2, "mean_born_charges_e": {"Nb": 6.83, "O": -2.73, "Pb": 3.56, "Ti": 5.4}}, "run_times": ["r²SCAN+rVV10 relaxation, perturbation theory with a field and Allen–Feldman sums in our DFT code (100 atoms): 613 s on 16 vCPUs (AMD EPYC)."]}